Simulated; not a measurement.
{"formula": "Nb9Pt4Ge", "space_group": "I4/mcm", "property": "electric field gradients and quadrupole couplings", "method": {"name": "r²SCAN", "program": "dft", "known_error": "These runs use's own PAW data, which differ from the ground state's."}, "notes": ["The gradients are for atoms at rest. Vzz is the tensor's principal value of largest size. A coupling is the size of eQVzz/h, for the isotope's tabulated quadrupole moment Q (Stone, IAEA, INDC(NDS)-0833, 2021). A site's number counts its element's sites in the structure's order.", "Spin–orbit coupling is left out, which can move the gradients at and beside Pt. In our tests it moved some heavy elements' by next to nothing, and Bi's in Bi₂Se₃ by over half."], "caution": "Some of these results are doubtful; see the notes after them.", "values": {"sites": {"Nb1": {"Vzz_1e21_V_per_m2": 7.33, "asymmetry": 0.0, "isotope": "93Nb", "quadrupole_coupling_size_MHz": 56.7, "highest_NQR_line_MHz": 9.46}, "Nb2": {"Vzz_1e21_V_per_m2": 5.04, "asymmetry": 0.94, "isotope": "93Nb", "quadrupole_coupling_size_MHz": 39.0, "highest_NQR_line_MHz": 6.0}, "Nb3": {"Vzz_1e21_V_per_m2": 0.97, "asymmetry": 0.61, "isotope": "93Nb", "quadrupole_coupling_size_MHz": 7.48, "highest_NQR_line_MHz": 1.21}, "Pt1": {"Vzz_1e21_V_per_m2": 11.0, "asymmetry": 0.18, "Vzz_axis": "at right angles to c"}, "Pt2": {"Vzz_1e21_V_per_m2": 8.74, "asymmetry": 0.86, "Vzz_axis": "along c"}, "Ge": {"Vzz_1e21_V_per_m2": 12.6, "asymmetry": 0.0, "isotope": "73Ge", "quadrupole_coupling_size_MHz": 59.5, "highest_NQR_line_MHz": 9.92}}}, "structure": {"cell": {"a": 13.489, "c": 5.218}, "sites": [["Nb", "4b", 0, 0.5, 0.25], ["Nb", "16k", 0.0686, 0.2914, 0], ["Nb", "16k", 0.081, 0.8392, 0], ["Pt", "8e", 0.25, 0.25, 0.25], ["Pt", "8h", 0.1261, 0.6261, 0], ["Ge", "4a", 0, 0, 0.25]], "relaxed_in": "r²SCAN", "starting_structure": "a guess, made by putting other elements into another crystal's structure, and relaxing or resizing it with learned potentials"}, "ground_state": {"method": "r²SCAN", "program": "dft", "energy_above_hull_meV_per_atom": 18, "magnetic_order": "none"}, "notes_on_the_results": {"notes": ["By Löwdin's projections in the DFT code, Pt1's d orbitals hold 8.79 electrons, and dxy + dx²−y² − (dxz + dyz)/2 − dz² is −0.02, with z along the axis of Vzz; Pt2's d orbitals hold 8.75 electrons, and dxy + dx²−y² − (dxz + dyz)/2 − dz² is −0.01, with z along the axis of Vzz. These counts move charge from anions to cations, so they compare only between sites with like neighbours, and to about 0.03 electron. A positive imbalance makes Vzz more positive, but uneven p orbitals, which aren't counted, often outweigh it.", "The gradient at Pt1 and Pt2 is what is left of large parts that cancel.", "At Nb1, Nb2, Nb3 and Ge, a coarser mesh of k-points may change the gradient by up to a quarter, or by 0.04 × 10²¹ V/m² where it is small.", "We haven't compared a gradient at Pt1 and Pt2 with measurement, so the known error doesn't cover it.", "Where the asymmetry is near 1, Vzz's sign and axis say little."]}, "run_times": {"this_property": ["r²SCAN single point with electric field gradients (28 atoms, 320 k-points): 3.5 min on 4 vCPUs (Intel Xeon).", "r²SCAN single point with electric field gradients on a coarser k-mesh as a check (28 atoms, 135 k-points): 96 s on 4 vCPUs (Intel Xeon).", "r²SCAN single point (28 atoms, 180 k-points): 30 s on 16 vCPUs (Intel Xeon).", "Together these used 29 vCPU-minutes."]}}